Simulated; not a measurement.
{"formula": "Sc5Pt4Sn", "space_group": "P4/mmm", "property": "Bader charges", "method": {"name": "r²SCAN, with Bader's analysis of the density", "program": "our DFT code", "known_error": "In our tests on over 100 crystals, our DFT code's and VASP's mean charges of an element differed by 0.01 e in the median, and by about 0.3 e at most, in perchlorates, where our DFT code's match a calculation with all the electrons."}, "notes": ["Sites are numbered by element in the order of the structure's list, and are given only where an element's atoms differ by 0.05 e or more.", "A Bader charge is not an oxidation state: in a salt it's usually smaller, and in an alloy it also counts how the atoms share the space.", "Our own script averages the atoms' charges, and gives any maximum of the density on a bond between two like atoms of a non-metal or metalloid to those atoms.", "Electrons between the atoms, as in an electride, count as an atom's unless the density has a maximum there.", "The values leave out spin–orbit coupling."], "values": {"mean_charges_e": {"Sc": 1.63, "Pt": -1.74, "Sn": -1.17}, "charges_of_unlike_sites_e": {"Sc1": 1.68, "Sc2": 1.68, "Sc3": 1.55, "Pt1": -1.69, "Pt2": -1.79}, "mean_basin_volumes_Å3": {"Sc": 10.6, "Pt": 25.7, "Sn": 31.8}}, "structure": {"cell": {"a": 3.277, "c": 17.481}, "sites": [["Sc", "1a", 0, 0, 0], ["Sc", "2g", 0, 0, 0.187], ["Sc", "2g", 0, 0, 0.3747], ["Pt", "2h", 0.5, 0.5, 0.0926], ["Pt", "2h", 0.5, 0.5, 0.28], ["Sn", "1d", 0.5, 0.5, 0.5]], "relaxed_in": "r²SCAN", "starting_structure": "a calculated one from the Alexandria database"}, "ground_state": {"method": "r²SCAN", "program": "our DFT code", "energy_above_hull_meV_per_atom": 55, "magnetic_order": "none"}, "run_times": {"this_property": ["Our DFT code, r²SCAN single point with Bader charges (10 atoms, 484 k-points): 23 s on 4 vCPUs (AMD EPYC)."]}}